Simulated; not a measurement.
{"formula": "LuPt2Be", "space_group": "Cmcm", "property": "electric field gradients and quadrupole couplings", "method": {"name": "r²SCAN", "program": "dft", "known_error": "These runs use's own PAW data, which differ from the ground state's."}, "notes": ["The gradients are for atoms at rest. Vzz is the tensor's principal value of largest size. A coupling is the size of eQVzz/h, for the isotope's tabulated quadrupole moment Q (Stone, IAEA, INDC(NDS)-0833, 2021). A site's number counts its element's sites in the structure's order.", "Spin–orbit coupling is left out, which can move the gradients at and beside Lu and Pt. In our tests it moved some heavy elements' by next to nothing, and Bi's in Bi₂Se₃ by over half."], "caution": "Some of these results are doubtful; see the notes after them.", "values": {"sites": {"Lu": {"Vzz_1e21_V_per_m2": 7.93, "asymmetry": 0.89, "isotope": "175Lu", "quadrupole_coupling_size_MHz": 670, "highest_NQR_line_MHz": 131}, "Pt1": {"Vzz_1e21_V_per_m2": 28.1, "asymmetry": 0.46, "Vzz_axis": "along a"}, "Pt2": {"Vzz_1e21_V_per_m2": 28.2, "asymmetry": 0.27, "Vzz_axis": "along b"}, "Be": {"Vzz_1e21_V_per_m2": -0.28, "asymmetry": 0.08, "isotope": "9Be", "quadrupole_coupling_size_MHz": 0.355, "highest_NQR_line_MHz": 0.178}}}, "structure": {"cell": {"a": 3.804, "b": 17.102, "c": 4.03}, "sites": [["Lu", "4c", 0, 0.1048, 0.25], ["Pt", "4c", 0, 0.4497, 0.25], ["Pt", "4c", 0, 0.7487, 0.25], ["Be", "4c", 0, 0.3203, 0.25]], "relaxed_in": "r²SCAN", "starting_structure": "a guess, made by putting other elements into another crystal's structure, and relaxing or resizing it with learned potentials"}, "ground_state": {"method": "r²SCAN", "program": "dft", "energy_above_hull_meV_per_atom": 0, "magnetic_order": "none"}, "notes_on_the_results": {"notes": ["By Löwdin's projections in the DFT code, Pt1's d orbitals hold 9.02 electrons, and dxy + dx²−y² − (dxz + dyz)/2 − dz² is −0.07, with z along the axis of Vzz; Pt2's d orbitals hold 8.90 electrons, and dxy + dx²−y² − (dxz + dyz)/2 − dz² is −0.11, with z along the axis of Vzz. These counts move charge from anions to cations, so they compare only between sites with like neighbours, and to about 0.03 electron. A positive imbalance makes Vzz more positive, but uneven p orbitals, which aren't counted, often outweigh it.", "The gradient at Pt1 and Pt2 is what is left of large parts that cancel.", "At Lu and Be, a coarser mesh of k-points may change the gradient by up to a quarter, or by 0.04 × 10²¹ V/m² where it is small.", "We haven't compared a gradient at Pt1 and Pt2 with measurement, so the known error doesn't cover it.", "Where the asymmetry is near 1, Vzz's sign and axis say little."]}, "run_times": {"this_property": ["r²SCAN single point with electric field gradients (8 atoms, 3,000 k-points): 1.7 min on 4 vCPUs (Intel Xeon).", "r²SCAN single point with electric field gradients on a coarser k-mesh as a check (8 atoms, 1,440 k-points): 47 s on 4 vCPUs (Intel Xeon).", "r²SCAN single point (8 atoms, 720 k-points): 57 s on 4 vCPUs (Intel Xeon).", "Together these used 14 vCPU-minutes."]}}